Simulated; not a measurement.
{"material": "amorphous SiO₂/largely crystalline HfO₂ with an oxide layer of 75% In and 25% Mg", "family": "dipole layers between amorphous silica and largely crystalline hafnia", "design": {"dopant": "Mg", "codopant": "In", "share": 75}, "added_cations_1e14_per_cm2": {"In": 5.44, "Mg": 1.81}, "method": "Learned potentials made this structure. NEP89 quenched the two films, and PET-MAD relaxed them, and then, with every mass set to 25 u, melted the middle of the stack at 5000 K, held it at 3200 K for 4.5 ps, cooled it to 1400 K in 9 ps and then to 100 K, and relaxed it. r²SCAN at 500 eV (PAW, Γ point, dipole correction) then relaxed it for up to 12 steps, towards 0.12 eV/Å. Atoms tagged 0 stayed where the potentials put them, and those tagged 2 moved as one body. The undoped stacks' and crystalline oxides' values were calculated beforehand in the DFT code, with the same PAW files. A threshold shift is the vacuum step of a blank, which is the same stack with a layer of HfO₂, less this stack's.", "check_against_measurements": "This method missed its check: for six elements, differences between mean shifts were 0.32 V off, where 0.25 was allowed and predicting no change gives 0.44. That supports a large change's direction, and not its size. The other quantities are unchecked. No measured shift was compared for In.", "limits": "There is no silicon channel, gate metal or fixed charge, and the layer was put at the interface by hand. The potentials have no explicit long-range electrostatics. PET-MAD's energies favour large dipoles more than r²SCAN's do, so it probably exaggerates differences between layers. The slab's free faces can set its gap. The melt's height is fixed by an assumed volume for each oxide, which the added thickness mostly repeats.", "note": "This is one small glass. Its step scatters from glass to glass by 0.6 to 1.2 V, depending on the layer, so only the mean of many is a prediction. A state's shares are as the DFT code divides it among the atoms, and another division would give other shares.", "zero_of_the_shifts": "The blank only adds HfO₂ to HfO₂, which should shift nothing, yet its vacuum step lies 0.26 ± 0.05 V from that of the stack with no layer, for an unknown cause. So the zero of these shifts is unsure by about that much, and those from the blank were mostly more negative than the measured ones.", "threshold_shift_of_all_cells_V": {"mean": -0.276, "standard_error": 0.065, "cells": 128, "mean_from_the_stack_with_no_layer": -0.012}, "r2SCAN": {"vacuum_step_hafnia_less_silica_eV": -0.86, "slab_gap_eV": 2.798, "highest_filled_state_shares": {"O": 0.95, "Si": 0.0, "Hf": 0.04, "In": 0.0, "Mg": 0.0}, "lowest_empty_state_shares": {"O": 0.54, "Si": 0.02, "Hf": 0.04, "In": 0.38, "Mg": 0.02}, "threshold_shift_V": -0.105, "largest_force_left_eV_per_angstrom": 0.811, "dopants": {"In": {"effective_coordination_number": 4.89, "oxygen_bond_angstrom": 2.125, "share_of_its_oxygens_on_Si": 0.31, "share_of_its_oxygens_on_Hf": 0.77}, "Mg": {"effective_coordination_number": 3.67, "oxygen_bond_angstrom": 2.002, "share_of_its_oxygens_on_Si": 0.12, "share_of_its_oxygens_on_Hf": 0.88}}, "Si_O_Si_bridges": 43, "oxygens_on_one_Si": 10, "O_O_bonds": 0}, "HSE06_on_that_structure": {"vacuum_step_hafnia_less_silica_eV": -0.905, "slab_gap_eV": 3.85}, "structure_from_the_learned_potentials": {"cell_angstrom": [10.5, 10.5, 29.0], "elements": "O Si Si Si O O O Si O O O O O O O Si O O Si Si O O Si O O Si O O Si O Si O Si O Si O O O Si O O O O O Si Si O O O Si O O O O Si O O Si O O O O O Si O Si O Si Si Si O O O O Hf O O O Hf Hf O Hf O Hf Hf O O Hf O O O O Hf O O O O Hf Hf O O O Hf O O Hf O O O O Hf O Hf Hf O O Hf Hf Hf O O O O O O O O O Hf O O Hf Hf Hf Hf O O O O Hf O O O O O O In O Mg O O O O O O Mg In O In In In O In", "tags": "0001010110010101001110110111000101111000000100001001010101111010110001011212121111122222121211121222222211212221121212112122121111212212112221111111111111111111111", "positions_angstrom": [[7.743, 0.365, 5.718], [9.655, 6.299, 8.337], [7.18, 1.645, 6.593], [8.398, 6.338, 11.201], [1.966, 5.513, 5.92], [2.715, 3.901, 9.838], [10.245, 7.582, 7.552], [2.06, 9.211, 10.46], [1.062, 10.4, 10.957], [6.762, 8.245, 5.524], [7.498, 1.3, 8.171], [9.357, 1.299, 10.325], [8.402, 5.485, 7.686], [7.037, 1.692, 11.891], [0.429, 5.288, 8.259], [6.282, 7.214, 13.105], [3.124, 0.401, 6.945], [3.268, 7.054, 7.683], [1.802, 6.716, 12.162], [2.195, 3.609, 11.331], [7.235, 5.458, 10.527], [9.973, 4.476, 5.967], [5.655, 5.37, 10.872], [5.517, 8.698, 12.928], [5.882, 6.712, 7.511], [9.881, 6.079, 13.774], [8.966, 7.01, 14.718], [7.355, 10.153, 10.274], [1.796, 0.036, 7.815], [5.55, 1.588, 6.394], [4.544, 6.226, 8.269], [1.558, 7.712, 10.88], [3.195, 3.532, 8.361], [9.302, 6.745, 9.893], [9.198, 0.425, 14.084], [5.481, 6.0, 12.383], [8.975, 0.052, 12.521], [1.057, 1.199, 8.709], [6.973, 10.341, 8.72], [4.412, 6.795, 5.384], [4.245, 4.676, 7.887], [9.366, 8.758, 5.532], [4.045, 2.17, 8.47], [5.234, 3.859, 10.821], [7.913, 9.271, 6.113], [8.308, 4.665, 6.289], [7.144, 5.593, 5.486], [2.264, 9.379, 8.86], [3.141, 2.862, 12.419], [2.872, 6.86, 6.105], [5.365, 10.351, 8.362], [4.787, 6.339, 9.868], [7.734, 9.245, 7.762], [3.476, 9.426, 11.29], [6.051, 6.814, 5.899], [0.925, 2.606, 11.076], [7.751, 3.126, 6.263], [8.147, 0.723, 11.268], [10.219, 9.809, 14.76], [3.165, 7.325, 12.867], [0.679, 6.968, 13.298], [1.903, 3.441, 7.349], [9.254, 5.563, 12.342], [0.908, 4.65, 6.826], [1.851, 5.137, 11.86], [3.882, 8.773, 12.712], [0.64, 10.018, 6.844], [0.274, 8.526, 6.352], [4.538, 0.976, 7.512], [0.474, 1.279, 10.256], [1.712, 7.989, 5.714], [7.622, 7.445, 12.185], [3.469, 6.022, 17.409], [2.237, 5.816, 21.794], [10.101, 2.311, 19.509], [10.21, 2.32, 21.588], [5.117, 3.791, 15.764], [2.238, 9.316, 21.797], [4.801, 2.332, 19.464], [4.68, 5.865, 19.497], [5.068, 1.697, 14.208], [10.049, 5.837, 19.465], [6.006, 9.043, 18.344], [3.703, 9.315, 23.195], [6.368, 0.572, 22.093], [7.483, 2.323, 21.795], [4.955, 5.821, 21.61], [6.368, 7.57, 22.093], [6.391, 2.387, 18.016], [4.998, 0.569, 23.567], [0.874, 5.837, 17.969], [7.813, 4.072, 23.611], [9.926, 9.397, 19.444], [6.153, 4.131, 19.907], [8.854, 3.913, 19.484], [7.48, 9.321, 21.798], [3.637, 4.109, 19.515], [3.703, 2.314, 23.195], [8.96, 2.32, 23.175], [10.252, 7.57, 23.542], [7.812, 0.573, 23.61], [10.208, 5.819, 21.588], [3.702, 5.815, 23.192], [4.955, 9.32, 21.612], [8.85, 7.662, 19.786], [6.951, 0.243, 18.132], [2.555, 7.564, 23.611], [8.832, 0.685, 19.096], [2.555, 4.065, 23.61], [4.998, 7.566, 23.568], [1.123, 0.565, 22.076], [2.309, 0.793, 16.004], [2.091, 7.623, 18.109], [1.123, 4.065, 22.073], [3.561, 0.717, 19.618], [2.555, 0.565, 23.616], [7.389, 4.192, 18.203], [8.96, 5.819, 23.175], [10.368, 3.2, 15.729], [5.809, 0.479, 16.456], [10.253, 4.067, 23.544], [6.106, 6.964, 14.715], [10.25, 0.57, 23.543], [4.998, 4.069, 23.569], [6.2, 7.207, 20.05], [4.956, 2.322, 21.612], [6.14, 0.701, 19.921], [8.491, 9.034, 17.579], [2.221, 0.517, 18.145], [0.839, 7.621, 19.84], [2.238, 2.314, 21.797], [7.336, 7.5, 18.47], [1.122, 7.566, 22.073], [8.959, 9.319, 23.175], [3.516, 2.401, 15.646], [7.482, 5.82, 21.796], [8.612, 5.917, 17.95], [6.086, 5.848, 17.818], [7.813, 7.57, 23.61], [6.368, 4.071, 22.094], [10.208, 9.32, 21.588], [1.37, 7.814, 16.062], [0.85, 0.612, 19.878], [0.531, 2.478, 17.707], [3.486, 2.311, 17.67], [3.544, 9.708, 13.994], [6.703, 2.245, 15.645], [1.975, 3.614, 15.789], [4.439, 9.309, 19.623], [10.263, 4.759, 14.616], [0.836, 4.044, 19.932], [3.191, 9.332, 17.84], [8.359, 3.313, 16.47], [0.666, 9.441, 17.909], [7.72, 0.487, 14.765], [5.665, 10.285, 14.588], [9.786, 8.228, 16.107], [3.513, 7.449, 19.608], [4.959, 5.834, 15.978], [1.826, 9.536, 15.088], [5.157, 2.43, 12.219], [9.97, 1.829, 14.422], [2.137, 4.151, 18.04]]}, "structure_after_r2SCAN": {"cell_angstrom": [10.5, 10.5, 29.0], "elements": "O Si Si Si O O O Si O O O O O O O Si O O Si Si O O Si O O Si O O Si O Si O Si O Si O O O Si O O O O O Si Si O O O Si O O O O Si O O Si O O O O O Si O Si O Si Si Si O O O O Hf O O O Hf Hf O Hf O Hf Hf O O Hf O O O O Hf O O O O Hf Hf O O O Hf O O Hf O O O O Hf O Hf Hf O O Hf Hf Hf O O O O O O O O O Hf O O Hf Hf Hf Hf O O O O Hf O O O O O O In O Mg O O O O O O Mg In O In In In O In", "tags": "0001010110010101001110110111000101111000000100001001010101111010110001011212121111122222121211121222222211212221121212112122121111212212112221111111111111111111111", "positions_angstrom": [[7.743, 0.365, 5.718], [9.655, 6.299, 8.337], [7.18, 1.645, 6.593], [8.322, 6.287, 10.992], [1.966, 5.513, 5.92], [2.702, 3.782, 9.866], [10.245, 7.582, 7.552], [1.88, 9.09, 10.386], [0.766, 10.174, 10.841], [6.762, 8.245, 5.524], [7.498, 1.3, 8.171], [9.36, 1.331, 10.326], [8.402, 5.485, 7.686], [7.238, 1.929, 11.823], [0.429, 5.288, 8.259], [6.339, 7.338, 12.791], [3.124, 0.401, 6.945], [3.268, 7.054, 7.683], [1.709, 6.588, 11.951], [2.204, 3.496, 11.371], [7.137, 5.499, 10.256], [9.973, 4.476, 5.967], [5.628, 5.353, 10.8], [5.437, 8.591, 12.24], [5.882, 6.712, 7.511], [9.798, 5.817, 13.385], [8.842, 6.618, 14.409], [7.308, 10.224, 10.284], [1.796, 0.036, 7.815], [5.55, 1.588, 6.394], [4.544, 6.226, 8.269], [1.498, 7.532, 10.629], [3.195, 3.532, 8.361], [9.301, 6.799, 9.824], [9.413, 0.308, 14.008], [5.658, 5.906, 12.354], [8.772, -0.061, 12.54], [1.057, 1.199, 8.709], [6.973, 10.341, 8.72], [4.412, 6.795, 5.384], [4.245, 4.676, 7.887], [9.366, 8.758, 5.532], [4.045, 2.17, 8.47], [5.162, 3.853, 10.739], [7.913, 9.271, 6.113], [8.308, 4.665, 6.289], [7.144, 5.593, 5.486], [2.264, 9.379, 8.86], [3.211, 2.887, 12.554], [2.872, 6.86, 6.105], [5.365, 10.351, 8.362], [4.702, 6.344, 9.878], [7.734, 9.245, 7.762], [3.195, 9.443, 11.268], [6.051, 6.814, 5.899], [1.074, 2.346, 11.174], [7.751, 3.126, 6.263], [8.165, 0.75, 11.261], [10.398, 9.584, 14.444], [3.123, 7.12, 12.576], [0.455, 6.896, 12.916], [1.903, 3.441, 7.349], [9.058, 5.303, 12.03], [0.908, 4.65, 6.826], [1.75, 4.99, 11.804], [3.826, 8.583, 12.465], [0.64, 10.018, 6.844], [0.274, 8.526, 6.352], [4.538, 0.976, 7.512], [0.455, 1.172, 10.244], [1.712, 7.989, 5.714], [7.712, 7.481, 11.94], [3.83, 5.949, 16.869], [2.642, 5.772, 21.136], [10.433, 2.237, 18.903], [10.615, 2.277, 20.93], [5.325, 3.796, 14.821], [2.642, 9.273, 21.139], [5.2, 2.284, 18.755], [5.054, 5.837, 18.849], [5.174, 1.34, 13.805], [10.421, 5.786, 18.849], [6.408, 8.954, 17.637], [4.108, 9.271, 22.537], [6.772, 0.528, 21.435], [7.888, 2.28, 21.137], [5.36, 5.778, 20.953], [6.772, 7.526, 21.435], [6.726, 2.442, 17.328], [5.403, 0.525, 22.909], [1.275, 5.788, 17.43], [8.218, 4.028, 22.954], [10.313, 9.357, 18.795], [6.559, 4.094, 19.257], [9.26, 3.906, 18.85], [7.885, 9.278, 21.14], [4.063, 4.07, 18.911], [4.108, 2.271, 22.537], [9.365, 2.276, 22.518], [10.657, 7.527, 22.884], [8.217, 0.529, 22.952], [10.613, 5.776, 20.93], [4.107, 5.772, 22.535], [5.36, 9.277, 20.954], [9.242, 7.597, 19.181], [7.384, 0.135, 17.384], [2.96, 7.521, 22.953], [9.215, 0.638, 18.484], [2.96, 4.022, 22.953], [5.403, 7.523, 22.91], [1.528, 0.522, 21.418], [2.412, 0.974, 15.271], [2.463, 7.57, 17.494], [1.528, 4.021, 21.415], [3.966, 0.621, 18.866], [2.96, 0.521, 22.958], [7.8, 4.182, 17.568], [9.365, 5.775, 22.517], [10.622, 3.049, 15.259], [5.85, 0.461, 16.133], [10.658, 4.023, 22.886], [6.113, 7.459, 14.413], [10.655, 0.526, 22.885], [5.403, 4.025, 22.911], [6.587, 7.149, 19.401], [5.361, 2.278, 20.954], [6.542, 0.628, 19.199], [8.909, 8.948, 17.022], [2.561, 0.607, 17.482], [1.24, 7.621, 19.193], [2.643, 2.27, 21.139], [7.733, 7.435, 17.851], [1.527, 7.523, 21.415], [9.364, 9.276, 22.517], [3.536, 2.533, 14.776], [7.887, 5.777, 21.138], [9.036, 5.902, 17.286], [6.463, 5.785, 17.148], [8.218, 7.526, 22.952], [6.772, 4.027, 21.436], [10.613, 9.276, 20.93], [1.533, 7.553, 15.544], [1.257, 0.597, 19.256], [0.9, 2.313, 17.141], [3.782, 2.359, 16.961], [3.68, 9.297, 13.888], [6.79, 2.165, 15.155], [2.128, 3.78, 15.276], [4.972, 9.344, 19.007], [10.428, 4.537, 14.07], [1.234, 3.971, 19.297], [3.417, 9.341, 16.766], [8.67, 3.284, 15.905], [1.057, 9.494, 17.284], [8.203, 0.516, 15.126], [5.333, 9.915, 14.607], [10.002, 7.828, 15.538], [3.97, 7.54, 18.887], [5.252, 5.8, 15.374], [1.983, 9.491, 15.034], [5.292, 2.367, 12.035], [10.339, 1.65, 13.958], [2.52, 4.103, 17.461]]}, "run_times": ["melt and quench of 2 cells with the learned potential PET-MAD, 64 runs (163 atoms): 2,043 to 5,865 s each on 4 vCPUs (AMD EPYC, Intel Xeon).", "r²SCAN relaxation, 128 runs (163 atoms): 87 to 713 s each on 16 vCPUs (AMD EPYC, Intel Xeon).", "HSE06 single point, 4 runs (163 atoms): 634 to 851 s each on 16 vCPUs (AMD EPYC, Intel Xeon)."]}